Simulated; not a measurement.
{"material": "Sn(100) on ZnO(11−20) (wurtzite structure)", "family": "metal films on oxides and halides", "design": {"metal": "Sn(100)", "substrate": "ZnO(11-20)"}, "interface": "Sn(100) on ZnO(11−20) (wurtzite structure)", "metal_structure": "β-tin", "model": "A clean film on a clean face, at 0 K. It is strained to a common cell with at least six of its atoms to a layer, and never to a smaller one or a multiple of that, even where the two lattices match, so it usually meets the face at many different sites. The work of adhesion is the work to part them, or twice the metal's surface energy if that is less. The contact angle follows from it by the Young–Dupré equation.", "method": "r²SCAN+rVV10 with PAW at 450 eV, in the DFT code. The learned potential PET-MAD searched for the face's reconstruction and the film's placing, and DFT relaxed the lowest that it found, with the ceramic's lower half held and the film's outer layers rigid. There is no dipole correction. Each material's crystal and surface energy, and an insulator's band edges, were calculated once beforehand, and aren't among this design's timed runs.", "check_against_measurements": {"summary": "The work of adhesion was compared with published wetting, mostly read at second hand (Harding 1970, Ogino 1973, Li 1992, Gladkikh 2015, and others). Nearly all is of liquid drops, whose works were divided by 0.78, the median ratio of the liquids' measured tensions to the calculated surface energies. On 46 pairs, changes were 0.73 J/m² off, against 0.84 for predicting none, but changes of substrate alone were no better than predicting none, and Fe, Co and Ni on silica came out about 1 J/m² too low. So the least change is supported only for a change of metal. A single contact angle, fitted to all pairs, does better, at 0.60. Pairs that reacted in the laboratory were left out, though some are allowed here, such as Ti on MgO. The angle was not scored, and the height and the barrier are unchecked. Three pairs that were found later, on Y₂O₃ and BaTiO₃, were missed by 0.4 to 0.6 J/m², and leave those figures nearly as they are. Only 16 of the listed crystals were compared, so the rest are unchecked, as are films of Sb, Bi and compounds.", "properties": {"work of adhesion": {"bar": "missed, with an error in a change of 0.73 J/m² where at most 0.45 was allowed, and 73% of signs right where 80% were needed", "least_change_taken_as_resolved": "0.8 J/m²"}}, "failed": {"a work of adhesion's change between two substrates": "an error in a change of 0.68 J/m², against a bar of 0.45 and 0.60 for predicting no change"}}, "warnings": ["A barrier below about 1 eV may be no barrier at all, since r²SCAN's Fermi level stops near its own conduction edge, which lies up to 0.8 eV below HSE06's."], "caution": "Some of these results are doubtful; see the notes after them.", "work_of_adhesion_J_per_m2": 0.89, "work_to_part_J_per_m2": 0.89, "work_to_part_before_sides_relax_J_per_m2": 1.25, "work_to_part_by_PET_MAD_J_per_m2": 0.62, "given_back_as_sides_relax_J_per_m2": {"film": 0.09, "ceramic": 0.28}, "contact_angle_degrees": 60, "metal_surface_energy_J_per_m2": 0.59, "ceramic_surface_energy_mean_of_both_faces_J_per_m2": 1.36, "first_layer_above_highest_ceramic_atom_angstrom": 2.31, "first_layer_to_nearest_ceramic_atom": {"Sn–Zn": {"least_angstrom": 2.68, "mean_angstrom": 2.92, "film_atoms": 10, "film_atoms_near_the_least": 7, "near_means_within_angstrom": 0.35}, "Sn–O": {"least_angstrom": 2.25, "mean_angstrom": 2.86, "film_atoms": 10, "film_atoms_near_the_least": 4, "near_means_within_angstrom": 0.35}}, "in_the_top_angstrom_of_a_cell_of_the_bare_face": "2 O and 2 Zn", "area_angstrom2": 87.1, "film_principal_strains": [-0.012, -0.0479], "angle_as_laid_between_film_shortest_in_plane_bond_and_face_shortest_repeat_degrees": 74.4, "k_mesh": [5, 2, 1], "electron_barrier_with_HSE06_edges_eV": -0.05, "ceramic_HSE06_gap_on_its_mesh_eV": 2.56, "barrier_range_over_the_middle_atoms_eV": 0.2, "barrier_definition": "The bulk's HSE06 conduction edge, lined up on the electrostatic potential at the slab's middle atoms, less the slab's r²SCAN+rVV10 Fermi level. The range is the span of those atoms' line-ups. That span is between single sites of a thin, relaxed slab, and isn't the mean's error. In 173 test designs the innermost atoms alone moved the mean by at most about 0.25 eV.", "bulk_HSE06_and_r2SCAN_edges_seconds_on_16_CPUs": 14, "structure_relaxed_by_PET_MAD": {"cell_angstrom": [[-5.586, 0.0, 0.0], [0.0, -15.586, 0.0], [0.0, 0.0, 30.569]], "elements": ["Zn", "Zn", "Zn", "Zn", "Zn", "Zn", "O", "O", "O", "O", "O", "O", "Zn", "Zn", "Zn", "Zn", "Zn", "Zn", "O", "O", "O", "O", "O", "O", "Zn", "Zn", "Zn", "Zn", "Zn", "Zn", "O", "O", "O", "O", "O", "O", "Zn", "Zn", "Zn", "O", "O", "O", "Zn", "Zn", "Zn", "O", "O", "O", "Zn", "Zn", "Zn", "O", "O", "O", "Zn", "Zn", "Zn", "O", "O", "O", "Zn", "Zn", "Zn", "Zn", "Zn", "Zn", "O", "O", "O", "O", "O", "O", "Sn", "Sn", "Sn", "Sn", "Sn", "Sn", "Sn", "Sn", "Sn", "Sn", "Sn", "Sn", "Sn", "Sn", "Sn", "Sn", "Sn", "Sn", "Sn", "Sn", "Sn", "Sn", "Sn", "Sn", "Sn", "Sn", "Sn", "Sn", "Sn", "Sn", "Sn", "Sn", "Sn", "Sn", "Sn", "Sn", "Sn", "Sn", "Sn", "Sn"], "positions_angstrom": [[-3.511, -5.309, 5.737], [-3.511, -0.114, 5.737], [-3.511, -10.504, 5.737], [-2.074, -7.906, 5.732], [-2.074, -2.711, 5.732], [-2.074, -13.102, 5.732], [-3.763, -7.137, 5.5], [-3.763, -1.941, 5.5], [-3.763, -12.332, 5.5], [-1.825, -9.733, 5.5], [-1.825, -4.538, 5.5], [-1.825, -14.929, 5.5], [-0.907, -5.173, 7.08], [-0.907, -15.564, 7.08], [-0.907, -10.369, 7.08], [-4.68, -7.77, 7.082], [-4.68, -2.575, 7.082], [-4.68, -12.966, 7.082], [-0.948, -7.146, 7.118], [-0.948, -1.95, 7.118], [-0.948, -12.341, 7.118], [-4.639, -9.743, 7.119], [-4.639, -4.547, 7.119], [-4.639, -14.938, 7.119], [-3.724, -5.197, 8.748], [-3.724, -0.002, 8.748], [-3.724, -10.393, 8.748], [-1.862, -7.795, 8.748], [-1.862, -2.6, 8.748], [-1.862, -12.991, 8.748], [-3.724, -7.169, 8.748], [-3.724, -1.973, 8.748], [-3.724, -12.364, 8.748], [-1.862, -9.767, 8.748], [-1.862, -4.571, 8.748], [-1.862, -14.962, 8.748], [-0.922, -5.204, 10.34], [-0.94, 0.007, 10.36], [-0.93, -10.402, 10.338], [-0.925, -7.172, 10.351], [-0.933, -1.976, 10.376], [-0.953, -12.38, 10.412], [-4.646, -7.786, 10.359], [-4.66, -2.61, 10.335], [-4.666, -12.993, 10.342], [-4.655, -9.769, 10.374], [-4.636, -4.587, 10.409], [-4.664, -14.961, 10.346], [-3.706, -5.213, 12.026], [-3.745, -15.565, 11.976], [-3.711, -10.415, 11.952], [-3.716, -7.186, 12.015], [-3.724, -1.967, 11.964], [-3.744, -12.38, 12.012], [-1.844, -7.773, 11.984], [-1.879, -2.62, 11.956], [-1.882, -13.009, 12.03], [-1.866, -9.762, 11.972], [-1.844, -4.584, 12.004], [-1.872, -14.983, 12.017], [-0.856, -5.232, 13.536], [-0.954, -0.052, 13.607], [-0.979, -10.292, 13.582], [-4.642, -7.839, 13.605], [-4.618, -2.474, 13.578], [-4.732, -13.045, 13.541], [-0.843, -7.139, 13.495], [-0.973, -2.066, 13.618], [-0.984, -12.291, 13.672], [-4.632, -9.846, 13.595], [-4.604, -4.481, 13.656], [-4.75, -14.946, 13.49], [-7.021, -15.431, 16.216], [-7.014, -18.469, 15.631], [-6.962, -21.764, 16.15], [-6.993, -24.82, 16.106], [-6.987, -28.005, 15.842], [-4.148, -16.908, 16.045], [-4.168, -20.129, 15.813], [-4.116, -23.15, 16.204], [-4.137, -26.193, 15.609], [-4.177, -29.435, 16.223], [-4.177, -14.116, 19.194], [-4.171, -17.273, 18.972], [-4.184, -20.34, 19.235], [-4.17, -23.463, 19.095], [-4.162, -26.572, 19.144], [-6.97, -15.286, 19.106], [-6.964, -18.408, 19.193], [-6.975, -21.49, 19.112], [-6.962, -24.687, 19.06], [-6.951, -27.774, 19.205], [-6.967, -15.866, 22.135], [-6.967, -18.983, 22.135], [-6.967, -22.101, 22.135], [-6.967, -25.218, 22.135], [-6.967, -28.335, 22.135], [-4.174, -16.646, 22.135], [-4.174, -19.763, 22.135], [-4.174, -22.88, 22.135], [-4.174, -25.997, 22.135], [-4.174, -29.115, 22.135], [-4.174, -14.308, 25.069], [-4.174, -17.425, 25.069], [-4.174, -20.542, 25.069], [-4.174, -23.659, 25.069], [-4.174, -26.777, 25.069], [-6.967, -15.087, 25.069], [-6.967, -18.204, 25.069], [-6.967, -21.322, 25.069], [-6.967, -24.439, 25.069], [-6.967, -27.556, 25.069]]}, "structure_relaxed_by_DFT": {"cell_angstrom": [[-5.586, 0.0, 0.0], [0.0, -15.586, 0.0], [0.0, 0.0, 30.569]], "elements": ["Zn", "Zn", "Zn", "Zn", "Zn", "Zn", "O", "O", "O", "O", "O", "O", "Zn", "Zn", "Zn", "Zn", "Zn", "Zn", "O", "O", "O", "O", "O", "O", "Zn", "Zn", "Zn", "Zn", "Zn", "Zn", "O", "O", "O", "O", "O", "O", "Zn", "Zn", "Zn", "O", "O", "O", "Zn", "Zn", "Zn", "O", "O", "O", "Zn", "Zn", "Zn", "O", "O", "O", "Zn", "Zn", "Zn", "O", "O", "O", "Zn", "Zn", "Zn", "Zn", "Zn", "Zn", "O", "O", "O", "O", "O", "O", "Sn", "Sn", "Sn", "Sn", "Sn", "Sn", "Sn", "Sn", "Sn", "Sn", "Sn", "Sn", "Sn", "Sn", "Sn", "Sn", "Sn", "Sn", "Sn", "Sn", "Sn", "Sn", "Sn", "Sn", "Sn", "Sn", "Sn", "Sn", "Sn", "Sn", "Sn", "Sn", "Sn", "Sn", "Sn", "Sn", "Sn", "Sn", "Sn", "Sn"], "positions_angstrom": [[-3.511, -5.309, 5.737], [-3.511, -0.114, 5.737], [-3.511, -10.504, 5.737], [-2.074, -7.906, 5.732], [-2.074, -2.711, 5.732], [-2.074, -13.102, 5.732], [-3.763, -7.137, 5.5], [-3.763, -1.941, 5.5], [-3.763, -12.332, 5.5], [-1.825, -9.733, 5.5], [-1.825, -4.538, 5.5], [-1.825, -14.929, 5.5], [-0.907, -5.173, 7.08], [-0.907, -15.564, 7.08], [-0.907, -10.369, 7.08], [-4.68, -7.77, 7.082], [-4.68, -2.575, 7.082], [-4.68, -12.966, 7.082], [-0.948, -7.146, 7.118], [-0.948, -1.95, 7.118], [-0.948, -12.341, 7.118], [-4.639, -9.743, 7.119], [-4.639, -4.547, 7.119], [-4.639, -14.938, 7.119], [-3.724, -5.197, 8.748], [-3.724, -0.002, 8.748], [-3.724, -10.393, 8.748], [-1.862, -7.795, 8.748], [-1.862, -2.6, 8.748], [-1.862, -12.991, 8.748], [-3.724, -7.169, 8.748], [-3.724, -1.973, 8.748], [-3.724, -12.364, 8.748], [-1.862, -9.767, 8.748], [-1.862, -4.571, 8.748], [-1.862, -14.962, 8.748], [-0.915, -5.219, 10.34], [-0.943, -0.009, 10.357], [-0.922, -10.414, 10.336], [-0.915, -7.18, 10.322], [-0.938, -1.986, 10.368], [-0.962, -12.388, 10.403], [-4.645, -7.796, 10.361], [-4.669, -2.634, 10.333], [-4.675, -13.001, 10.338], [-4.65, -9.779, 10.363], [-4.629, -4.602, 10.398], [-4.681, -14.96, 10.309], [-3.693, -5.213, 12.047], [-3.754, -15.597, 11.928], [-3.699, -10.436, 11.951], [-3.699, -7.183, 11.976], [-3.73, -1.985, 11.932], [-3.757, -12.399, 11.989], [-1.842, -7.789, 11.961], [-1.886, -2.645, 11.96], [-1.896, -13.026, 12.036], [-1.859, -9.773, 11.946], [-1.829, -4.603, 11.98], [-1.897, -14.993, 11.978], [-0.787, -5.232, 13.491], [-0.984, -0.136, 13.533], [-0.936, -10.334, 13.532], [-4.627, -7.874, 13.544], [-4.642, -2.464, 13.557], [-4.787, -13.096, 13.474], [-0.806, -7.14, 13.422], [-1.006, -2.124, 13.621], [-1.007, -12.309, 13.66], [-4.611, -9.863, 13.572], [-4.569, -4.457, 13.649], [-4.803, -14.991, 13.399], [-7.002, -15.528, 16.179], [-6.999, -18.604, 15.739], [-6.934, -21.868, 16.061], [-6.991, -24.933, 16.074], [-6.968, -28.109, 15.873], [-4.17, -16.589, 15.861], [-4.184, -19.852, 15.886], [-4.106, -22.896, 16.115], [-4.164, -25.937, 15.737], [-4.161, -29.11, 16.199], [-4.178, -14.085, 19.064], [-4.172, -17.231, 18.786], [-4.178, -20.287, 19.072], [-4.174, -23.442, 18.961], [-4.177, -26.552, 18.978], [-6.973, -15.133, 19.019], [-6.966, -18.312, 18.989], [-6.971, -21.364, 18.97], [-6.97, -24.547, 18.977], [-6.966, -27.648, 19.05], [-6.969, -15.802, 21.986], [-6.969, -18.919, 21.986], [-6.969, -22.036, 21.986], [-6.969, -25.154, 21.986], [-6.969, -28.271, 21.986], [-4.176, -16.581, 21.986], [-4.176, -19.698, 21.986], [-4.176, -22.816, 21.986], [-4.176, -25.933, 21.986], [-4.176, -29.05, 21.986], [-4.176, -14.243, 24.92], [-4.176, -17.36, 24.92], [-4.176, -20.478, 24.92], [-4.176, -23.595, 24.92], [-4.176, -26.712, 24.92], [-6.969, -15.022, 24.92], [-6.969, -18.14, 24.92], [-6.969, -21.257, 24.92], [-6.969, -24.374, 24.92], [-6.969, -27.492, 24.92]]}, "notes_on_the_results": {"known_limit": "The work to part is the strained film's, while the metal's surface energy is the unstrained one. The contact angle, the cap on the work of adhesion and any interface energy therefore mix the two, and may be biased where the strain changes the film's area by over 5%, as it does in this cell. The size of that bias wasn't calculated. The size of a negative barrier is unsure. Such a value says only that this method finds no barrier, with r²SCAN+rVV10's Fermi level above even HSE06's bulk conduction edge. Electrons can then enter the ceramic and bend its bands over 1 to 3 nm, so the value depends on the depth at which it's read, which here is the middle of a thin slab. On TiO₂ and titanates, and less so on NaTaO₃ and WO₃, a negative value may come more from the line-up than from bending, as it depends on which atoms place the edge. Which atoms place the edge correctly wasn't established."}, "run_times": ["search of a film's placings with PET-MAD (112 atoms): 71 s on 16 vCPUs (AMD EPYC).", "r²SCAN+rVV10 relaxation of a slab, 5 runs (40 to 112 atoms): 47 to 919 s each on 16 vCPUs (AMD EPYC, Intel Xeon).", "r²SCAN+rVV10 levels of a slab (112 atoms): 172 s on 16 vCPUs (Intel Xeon)."]}